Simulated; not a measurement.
{"formula": "SrMg2Ir2", "space_group": "I4/mmm", "property": "optical response and colour of a metal", "method": {"name": "r²SCAN", "program": "dft", "known_error": "In our tests on 21 metals, its reflectance near 633 nm missed the measured one by 4 percentage points in the median, but by 19 to 28 in copper, TiN and AuAl₂, and in an earlier test by 38 in VN."}, "notes": ["The spectrum is that of independent particles, without local fields or spin–orbit coupling. The free electrons' damping isn't calculated, but taken as 0.1 eV. The transitions between bands are smeared by 0.1 eV, and their lifetimes, which would smooth peaks and dips, are left out.", "A reflectance is a flat surface's at normal incidence, and the colour is that of its mirror reflection in daylight. They and ε are means over polarisations. The film is free-standing and has that mean ε, and the sunlight is AM1.5G. The sphere is far smaller than the wavelength, and a value for a range is a mean over photon energy.", "The lowest plasmon is taken as the first energy at which ε₁ rises through zero with an ε₂ under 2, or under 5 if that zero is sharp. The strongest peak of energy loss can lie far higher. Over 8 eV ε₁ often grazes zero, so the plasmon can be many eV wide, and another zero could have counted. Its energy hasn't been tested against measurement."], "caution": "The crystal's structure or ground state is in some doubt; see the notes after the results.", "structure": {"cell": {"a": 4.397, "c": 10.942}, "sites": [["Sr", "2a", 0, 0, 0], ["Mg", "4d", 0, 0.5, 0.25], ["Ir", "4e", 0, 0, 0.3893]], "relaxed_in": "r²SCAN", "starting_structure": "a calculated one from the Open Quantum Materials Database"}, "values": {"unscreened_plasma_energy_of_free_electrons_eV": 1.58, "least_unscreened_plasma_energy_over_polarisations_eV": 1.06, "polarisation_of_plasmon_and_onset": "along c", "lowest_plasmon_eV": 9.48, "interband_onset_eV": null, "reflectance_percent": {"450 nm": 56, "550 nm": 55, "633 nm": 54, "650 nm": 53}, "permittivity_at_633_nm": {"ε1": 11, "ε2": 26}, "interband_ε2": {"0.5 eV": 40, "0.75 eV": 38, "1 eV": 27, "1.25 eV": 20, "1.5 eV": 17, "2 eV": 26, "3 eV": 14, "5 eV": 5.3}, "colour_CIELAB": {"L*": 79, "a*": -1, "b*": -1, "C*": 1}, "sunlight_absorbed_by_an_opaque_piece_percent": 46, "daylight_through_a_10_nm_film_percent": 18, "width_of_hyperbolic_range_eV": 0.0, "absorption_of_a_small_sphere_in_water_um2_per_um3": {"400 to 700 nm": 12, "700 to 1350 nm": 3.6}, "mean_interband_ε2_from_800_to_2500_nm": 29}, "ground_state": {"method": "r²SCAN", "program": "dft", "energy_above_hull_meV_per_atom": 75, "magnetic_order": "none"}, "notes_on_the_results": {"notes": ["The free electrons' plasma energy is 1.58 eV (1.1 across c and 2.3 along c). The plasmon is given for light polarised along c, where the crystal conducts best. That polarisation's ε₁ first rises through zero at 0.23 eV, but with an ε₂ of 150 that is too damped to count as a plasmon. The lowest zero that is sharp, or has little loss, is the plasmon at 9.48 eV. By axis, the lowest plasmons are: 7.38 eV across c and none under 8 eV (a zero at 0.23 eV is too damped) along c.", "Up to 8 eV, the mean ε₂ of the transitions between bands has a local peak of 26 at 2.1 eV. For light polarised along c, the ε₂ of the transitions between bands is already over 1 at 0.3 eV, the lowest energy that is looked at, so no onset is given. A clear window, in which it stays under 1 just above the plasmon, is looked for only where the plasmon lies under 5 eV.", "The absorption of a small sphere of it in water has no strong, clear peak between 0.5 and 5 eV, but rises to 101 μm² per μm³ by 5 eV. The sphere's plasmon needs ε₁ near −3.5 and a small ε₂.", "From 0.77 eV to 1.86 eV, ε₁ is negative for one polarisation and positive for another, and that is the widest of several such stretches. But to count as hyperbolic it has to be larger in size than ε₂ in both, and no such range is 0.05 eV wide. Within that stretch it comes nearest at 1.28 eV, where ε is 17 + 13i across c and −14 + 33i along c.", "The remaining notes are on the crystal's structure and ground state.", "The ground state's bands, in r²SCAN, touch or overlap only slightly, and that functional can close a real gap.", "Spin–orbit coupling takes the ground state's density of states at the Fermi level from 0.17 to 0.25 per eV per atom."]}, "run_times": {"this_property": ["r²SCAN single point with independent-particle optics (5 atoms, 576 k-points, 79 bands, k·p interpolation between the k-points): 45 s on 4 vCPUs (AMD EPYC)."]}}